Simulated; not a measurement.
{"formula": "K3SmAs2S8", "space_group": "C2/c", "property": "relaxed structure and ground state", "method": {"name": "r²SCAN+rVV10", "program": "our DFT code", "in_general": "The crystal is relaxed with density functional theory in our DFT code, a plane-wave PAW code, using r²SCAN+rVV10, with spin. That is r²SCAN, a meta-GGA functional, with the nonlocal rVV10 term for dispersion forces. DFT starts from a learned potential's guess (PET-MAD or PET-OMat) where that lies near the starting structure, and from the starting structure too where the guess goes far. A few collinear magnetic orders are tried wherever a moment survives, and the relaxation keeps the starting symmetry unless such an order lowers it. All this is at 0 K, for perfectly ordered crystals, without zero-point energy, spin–orbit coupling or a Hubbard U.", "caveats": ["Sm's empty 4f level may really lie below the conduction band, and narrow the gap.", "Holding 4f in the core leaves false steps in formation energy. Beyond La's own error against measurement, our sesquioxides in plain r²SCAN are bound too weakly by 0.4 eV for each Pr, 0.25 for Nd and 0.1 for Sm, and too strongly by up to 0.1 for Tb to Er and 0.2 for Tm.", "The steps are smaller in alloys. The energy above competing phases mostly cancels these steps. A frozen 4f shell overstates the lanthanides' contraction. In our r²SCAN tests against measured cells, insulators' volumes were typically 2% too large with Pr or Nd and 1 to 2% too small with Dy to Tm, against 0.5% too large with Y, La or Lu.", "Our PAW files hold the 4f electrons of Sm in the core, as those of a trivalent ion, so its 4f moments and levels are left out unless a method treats that shell by name."]}, "notes": ["Sm is calculated as trivalent, with its 4f electrons held in the core, so their moment and levels are left out. Its PAW file is pslibrary's, regenerated by Quantum ESPRESSO 7.5's atomic code with an added f projector that was set by agreement with VASP.", "Holding 4f in the core leaves false steps in formation energy. Beyond La's own error against measurement, our sesquioxides in plain r²SCAN are bound too weakly by 0.4 eV for each Pr, 0.25 for Nd and 0.1 for Sm, and too strongly by up to 0.1 for Tb to Er and 0.2 for Tm. Gd's and Lu's, with 4f in the valence, are 0.15 and 0.2 too weak on that scale. The steps are smaller in alloys. The energy above competing phases mostly cancels these steps. A frozen 4f shell overstates the lanthanides' contraction. In our r²SCAN tests against measured cells, insulators' volumes were typically 2% too large with Pr or Nd and 1 to 2% too small with Dy to Tm, against 0.5% too large with Y, La or Lu. Sm's empty 4f level may really lie below the conduction band, and narrow the gap."], "structure": {"cell": {"a": 10.365, "b": 18.595, "c": 8.753, "beta": 116.46}, "sites": [["K", "4a", 0, 0, 0], ["K", "4e", 0, 0.2362, 0.25], ["K", "4e", 0, 0.4957, 0.25], ["Sm", "4e", 0, 0.7435, 0.25], ["As", "8f", 0.219, 0.3785, 0.1047], ["S", "8f", 0.0118, 0.3576, 0.5161], ["S", "8f", 0.1833, 0.1755, 0.6488], ["S", "8f", 0.2005, 0.1714, 0.0618], ["S", "8f", 0.2456, 0.0085, 0.872]], "relaxed_in": "r²SCAN+rVV10", "starting_structure": "a measured one from the Crystallography Open Database", "before_relaxation": {"space_group": "C2/c", "cell": {"a": 10.374, "b": 18.823, "c": 8.848, "beta": 117.01}, "sites": [["K", "4a", 0, 0, 0], ["K", "4e", 0, 0.2362, 0.25], ["K", "4e", 0, 0.495, 0.25], ["Sm", "4e", 0, 0.743, 0.25], ["As", "8f", 0.218, 0.3769, 0.104], ["S", "8f", 0.0129, 0.3562, 0.5177], ["S", "8f", 0.1835, 0.1768, 0.6524], ["S", "8f", 0.2008, 0.1718, 0.0593], ["S", "8f", 0.2461, 0.0115, 0.8716]]}}, "values": {"volume_Å3_per_atom": 26.97, "density_g_per_cm3": 2.96, "formation_energy_eV_per_atom": -1.089, "band_gap_eV": 2.0, "least_direct_gap_eV": 2.13, "magnetic_order_without_4f_moments": "none"}, "measured": ["Measured at 220 K: a = 10.374 Å, b = 18.823 Å, c = 8.848 Å and β = 117.01° (Wu et al., Inorganic Chemistry, 2006; COD 4332844). The relaxed volume is 1.9% smaller. In the measured cell, the relaxed fractional coordinates put every atom within 0.06 Å of its measured place."], "notes_on_the_results": {"notes": ["Relaxed K₃SmAs₂S₈: space group C2/c, 28 atoms in the primitive cell, 26.97 Å³ per atom, 2.96 g/cm³", "Neighbours: K1 has 8 S (2 at 3.12, 2 at 3.21 and 4 at 3.71 Å). K2 and K3 have 8 S at 3.19 to 3.45 Å. Sm has 8 S at 2.82 to 3.10 Å. As has 4 S (1 at 2.13 and 3 at 2.18 Å) [AsS₄ tetrahedron, angles 105 to 112°]. S1 and S2 have 1 As at 2.18 Å, 1 Sm at 2.82 to 2.86 Å and 3 K at 3.21 to 3.71 Å. S3 has 1 As at 2.18 Å, 2 Sm at 3.04 and 3.10 Å and 2 K at 3.40 and 3.71 Å. S4 has 1 As at 2.13 Å and 4 K at 3.12 to 3.26 Å. The shortest K–As distance is 3.74 Å.", "DFT ends in this structure both from the starting structure and from a learned potential's guess.", "Formation energy: −1.089 eV per atom, from bcc K (space group Im-3m), rhombohedral Sm (space group R-3m), grey As (space group R-3m) and orthorhombic S₈ (space group Fddd).", "Magnetism: no moments survive from a start with parallel spins. Sm's 4f moment is left out, since its 4f electrons are held in the core.", "Band gap (r²SCAN+rVV10): 2.00 eV, indirect, from the zone-boundary point k = (0, 1, 0) to Γ. The least direct gap is 2.13 eV, at the zone-boundary point k = (0, 1, 0). Here k is in the reciprocal axes of the conventional cell."]}, "run_times": {"this_calculation": ["The learned potential PET-OMat, first guess at the structure, which DFT may not use (28 atoms): 13 s on 4 vCPUs (AMD EPYC).", "Our DFT code, r²SCAN+rVV10 single point, 3 runs (28 atoms): from 16 s (16 k-points, spin-polarised) to 20 s (48 k-points) on 16 vCPUs (AMD EPYC), summing to 53 s.", "Our DFT code, r²SCAN+rVV10 relaxation, 2 runs (28 atoms): 24 s (12 k-points, 5 steps) and 25 s (16 k-points, 7 steps) on 16 vCPUs (AMD EPYC).", "Our DFT code, r²SCAN+rVV10 single point with band energies, 2 runs (28 atoms, 16 k-points): 7 s (bands at 10 k-points) and 16 s (bands at 44 k-points) on 16 vCPUs (AMD EPYC).", "Together these used 34 vCPU-minutes."]}}